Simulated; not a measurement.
{"formula": "PdS2", "space_group": "Pbca", "property": "point defect", "of": {"defect": "interstitial H"}, "method": {"name": "r²SCAN+rVV10 supercell at one k-point, searched from several starting structures in PBEsol, corrected for its size, and set against HSE06's band edges", "program": "VASP 6.6.1, with our DFT code for the band edges and the permittivity, and pydefect 0.10.1 for the correction", "known_error": "This sort of defect wasn't checked systematically, but donors' levels deeper than 0.1 eV were 0.4 eV from measured ones on average, and anion vacancies' 0.6 eV; formation energies were 0.5 eV off for Schottky and Frenkel pairs, nearly all in halides, and a like calculation of neutral oxygen vacancies was 0.8 eV off; those tests had no host whose gap r²SCAN closes."}, "notes": ["H₂ is taken as no richer than at 1000 K and 1 bar, and all else is at 0 K. Steam and hydrogen's other gaseous compounds are counted only as solids at 0 K, so in a crystal that hydrogen reduces easily the true formation energy is higher."], "caution": "Some of these results are doubtful; see the notes after them.", "structure": {"cell": {"a": 5.479, "b": 5.562, "c": 7.511}, "sites": [["Pd", "4a", 0, 0, 0], ["S", "8c", 0.1049, 0.1104, 0.4175]], "relaxed_in": "r²SCAN+rVV10", "starting_structure": "a measured one from the Crystallography Open Database"}, "values": {"host_band_gap_eV": 0.86, "stable_charges": [1, -1], "transition_levels": [{"charges": "+1/-1", "above_valence_band_eV": 0.42, "below_conduction_band_eV": 0.43}], "formation_energy_with_fermi_level_at_valence_band_top_eV": {"+1": 1.09, "-1": 1.94, "-2": 3.42}, "formation_energy_with_fermi_level_in_mid_gap_eV": 1.51, "growth_for_these_energies": {"favours_the_defect": "most", "chemical_potentials_from_elements_at_0_K_eV": {"H": -0.71}, "in_equilibrium_with": ["H₂ gas at 1000 K and 1 bar"]}}, "ground_state": {"method": "r²SCAN+rVV10", "program": "our DFT code", "energy_above_hull_meV_per_atom": 0, "magnetic_order": "none"}, "notes_on_the_results": {"notes": ["Charges from +1 to −3 were calculated, in a supercell of 48 atoms whose images lie 10.8 Å apart. There, at one mean-value k-point, away from Γ, VASP relaxed 19 defect structures with PBEsol, and then, with r²SCAN+rVV10, the best at each charge that the defect held. A relaxation stops, often at its first step in the second functional, once it is predicted to gain under 4 meV more in the first or 8 meV in the second, and that gain is counted. One that runs out of steps may have up to 50 meV left. The size correction (after Kumagai and Oba) uses a static permittivity of 6.8 to 16.5 by axis. That permittivity may not be converged.", "Aligned by the mean electrostatic potential, HSE06's valence-band top lies 0.53 eV below r²SCAN+rVV10's, and its conduction-band bottom 0.26 eV above r²SCAN+rVV10's, whose gap is 0.07 eV with the supercell's settings. Unless it is said below, a deep level stays put while those edges move, so its depth changes by that edge's shift.", "The level (+1/−1) takes more than one electron at once (negative U), and there the charge 0 lies 0.36 eV higher by a hydrogen-like estimate.", "At a charge of +1, it has 1 S at 1.52 Å. At a charge of −1, it has 1 S at 1.36 Å.", "H is bonded at −1 as it is at +1, so it isn't a hydride there, and the two electrons are on the host.", "With the Fermi level at the valence-band top, the formation energy is 5.17 eV at a charge of −3. By these runs that charge is never stable, and in a larger cell the defect may not keep it.", "At a charge of −2, where it isn't stable, the last carriers may be the band's own, which only so small a cell holds near the defect. Only the nearest neighbours are listed, so longer bonds may be left out.", "The remaining notes are on the crystal's structure and ground state.", "Learned potentials relaxed some other structures of this formula and put them higher, and DFT didn't calculate them, so one may still be lower.", "In r²SCAN+rVV10, a gap as narrow as this crystal's is often half the real one, or less."]}, "run_times": {"this_property": ["Our DFT code, r²SCAN single point, 2 runs (12 atoms): 6 s (36 k-points) and 14 s (200 k-points) on 4 vCPUs (Intel Xeon).", "Our DFT code, r²SCAN single point with band energies, 3 runs (12 atoms, 96 k-points): from 10 s (bands at 4 k-points) to 24 s (bands at 117 k-points) on 4 vCPUs (Intel Xeon 6975P-C), summing to 47 s.", "Our DFT code, r²SCAN single point with band energies (12 atoms, 96 k-points, bands at 16 k-points): 3 s on one H100 GPU.", "Our DFT code, HSE06 single point with band energies (12 atoms, 64 k-points, bands at 4 k-points): 50 s on 16 vCPUs (AMD EPYC).", "Our DFT code, HSE06 single point (12 atoms, 64 k-points): 26 s on 16 vCPUs (AMD EPYC).", "Our DFT code, r²SCAN DFPT Γ-point phonons, permittivity and Born charges with their ground state (12 atoms, 96 k-points, further k-points of its own for the field's response): 5 s on one H100 GPU.", "pydefect, finite-size charge corrections, 21 runs: 2 s each on 4 vCPUs (Intel Xeon), summing to 42 s.", "Its runs, timed or not, include those on the perfect crystal, and any on an element, but not those behind its hull of competing phases."]}}